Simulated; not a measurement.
{"formula": "Ti2Pd8Au", "space_group": "C2/m", "property": "electric field gradients and quadrupole couplings", "method": {"name": "r²SCAN", "program": "our DFT code", "known_error": "These runs use's own PAW data, which differ from the ground state's."}, "notes": ["The gradients are for atoms at rest. Vzz is the tensor's principal value of largest size. A coupling is the size of eQVzz/h, for the isotope's tabulated quadrupole moment Q (Stone, IAEA, INDC(NDS)-0833, 2021). A site's number counts its element's sites in the structure's order.", "Spin–orbit coupling is left out, which can move the gradients at and beside Au. In our tests it moved some heavy elements' by next to nothing, and Bi's in Bi₂Se₃ by over half."], "caution": "Some of these results are doubtful; see the notes after them.", "values": {"sites": {"Ti": {"Vzz_1e21_V_per_m2": 0.79, "asymmetry": 0.8, "isotope": "49Ti", "quadrupole_coupling_size_MHz": 4.71, "highest_NQR_line_MHz": 0.941}, "Pd1": {"Vzz_1e21_V_per_m2": -4.88, "asymmetry": 0.9, "isotope": "105Pd", "quadrupole_coupling_size_MHz": 77.9, "highest_NQR_line_MHz": 20.9}, "Pd2": {"Vzz_1e21_V_per_m2": -5.1, "asymmetry": 0.59, "isotope": "105Pd", "quadrupole_coupling_size_MHz": 81.4, "highest_NQR_line_MHz": 23.1}, "Pd3": {"Vzz_1e21_V_per_m2": -6.03, "asymmetry": 0.69, "isotope": "105Pd", "quadrupole_coupling_size_MHz": 96.3, "highest_NQR_line_MHz": 26.8}, "Pd4": {"Vzz_1e21_V_per_m2": 7.52, "asymmetry": 0.02, "isotope": "105Pd", "quadrupole_coupling_size_MHz": 120, "highest_NQR_line_MHz": 36.0}, "Au": {"Vzz_1e21_V_per_m2": -6.42, "asymmetry": 0.69, "Vzz_axis": "at 22° to its shortest bond (to Pd)", "isotope": "197Au", "quadrupole_coupling_size_MHz": 84.9, "highest_NQR_line_MHz": 45.7}}}, "structure": {"cell": {"a": 14.043, "b": 3.938, "c": 6.353, "beta": 107.27}, "sites": [["Ti", "4i", 0.2811, 0, 0.3359], ["Pd", "4i", 0.1004, 0, 0.4602], ["Pd", "4i", 0.1804, 0, 0.9121], ["Pd", "4i", 0.3501, 0, 0.7879], ["Pd", "4i", 0.4544, 0, 0.2755], ["Au", "2a", 0, 0, 0]], "relaxed_in": "r²SCAN", "starting_structure": "a calculated one from the Alexandria database"}, "ground_state": {"method": "r²SCAN", "program": "our DFT code", "energy_above_hull_meV_per_atom": 64, "magnetic_order": "none"}, "notes_on_the_results": {"notes": ["By Löwdin's projections in our DFT code, Au's d orbitals hold 9.71 electrons, and dxy + dx²−y² − (dxz + dyz)/2 − dz² is +0.03, with z along the axis of Vzz. These counts move charge from anions to cations, so they compare only between sites with like neighbours, and to about 0.03 electron. A positive imbalance makes Vzz more positive, but uneven p orbitals, which aren't counted, often outweigh it.", "The gradient at Pd1, Pd2, Pd3 and Pd4 is what is left of large parts that cancel. In our repeats of gradients over 0.3 × 10²¹ V/m² that passed our other checks, our DFT code's and VASP's sizes differed by over a quarter at 3 of 36 sites of Pd.", "The gradient at Au is less sure than the known error says. Those of linear gold(I) were 11 to 38% too small, and those of square-planar gold(III) up to 1.9 mm/s off, most of all where the measured one is near zero.", "At Ti, Pd1, Pd2, Pd3 and Pd4, a coarser mesh of k-points may change the gradient by up to a quarter, or by 0.04 × 10²¹ V/m² where it is small.", "Where the asymmetry is near 1, Vzz's sign and axis say little."]}, "run_times": {"this_property": ["Our DFT code, r²SCAN single point with electric field gradients (11 atoms, 1,250 k-points): 27 s on 16 vCPUs (Intel Xeon).", "Our DFT code, r²SCAN single point with electric field gradients on a coarser k-mesh as a check (11 atoms, 600 k-points): 95 s on 4 vCPUs (Intel Xeon).", "Our DFT code, r²SCAN single point (11 atoms, 600 k-points): 22 s on 16 vCPUs (AMD EPYC).", "Together these used 19 vCPU-minutes."]}}